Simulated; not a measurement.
{"formula": "Ga3AlO6", "space_group": "P-1", "property": "point defect", "of": {"defect": "interstitial H"}, "method": {"name": "r²SCAN supercell at one k-point, searched from several starting structures in PBEsol, corrected for its size, and set against HSE06's band edges", "program": "VASP 6.6.1, with our DFT code for the band edges and the permittivity, and pydefect 0.10.1 for the correction", "known_error": "Hydrogen's levels were 0.07 eV from measured ones on average in eight semiconductors, though in wide gaps it came out deep where a shallow state is also seen; formation energies were 0.5 eV off for Schottky and Frenkel pairs, nearly all in halides, and a like calculation of neutral oxygen vacancies was 0.8 eV off."}, "notes": ["Charges from +1 to −1 were calculated, in a supercell of 100 atoms whose images lie 10.4 Å apart. There, at one mean-value k-point, away from Γ, VASP relaxed eleven defect structures with PBEsol, and then, with r²SCAN, the best at each charge that the defect held. A relaxation stops, often at its first step in the second functional, once it is predicted to gain under 4 meV more in the first or 8 meV in the second, and that gain is counted. One that runs out of steps may have up to 50 meV left. The size correction (after Kumagai and Oba) uses a static permittivity of 9.2 to 11.9 by axis.", "Only its likeliest places were calculated, so a lower one may have been missed. Only the nearest neighbours are listed, so longer bonds may be left out. HSE06 often makes so wide a gap too narrow, by a few tenths of an eV or, in the widest, by over 2 eV, so levels may lie further from one edge or both than is given, and one just inside the true gap may be missed. The edges' error also passes into the formation energies of charged states, and of those with a shallow or localised carrier.", "The remaining notes are on the crystal's structure and ground state.", "The gap in r²SCAN is typically 20 to 30% too narrow, by our tests."], "values": {"host_band_gap_eV": 4.63, "stable_charges": [1, -1], "transition_levels": [{"charges": "+1/-1", "above_valence_band_eV": 4.15, "below_conduction_band_eV": 0.48}], "formation_energy_with_fermi_level_at_valence_band_top_eV": {"+1": -1.83, "-1": 6.47}, "formation_energy_with_fermi_level_in_mid_gap_eV": 0.49, "growth_for_these_energies": {"favours_the_defect": "most", "chemical_potentials_from_elements_at_0_K_eV": {"H": -0.71}, "in_equilibrium_with": ["H₂ gas at 1000 K and 1 bar"]}}, "structure": {"cell": {"a": 6.001, "b": 6.244, "c": 6.498, "alpha": 71.31, "beta": 62.51, "gamma": 76.06}, "sites": [["Ga", "2i", 0.0764, 0.3186, 0.1892], ["Ga", "2i", 0.1054, 0.1787, 0.7049], ["Ga", "2i", 0.401, 0.8149, 0.2957], ["Al", "2i", 0.4206, 0.6808, 0.8207], ["O", "2i", 0.0618, 0.6551, 0.0613], ["O", "2i", 0.1294, 0.9929, 0.248], ["O", "2i", 0.2335, 0.3286, 0.3884], ["O", "2i", 0.2851, 0.6709, 0.6145], ["O", "2i", 0.3706, 0.998, 0.7633], ["O", "2i", 0.4497, 0.352, 0.9365]], "relaxed_in": "r²SCAN", "starting_structure": "an ordered model of a disordered alloy, made by putting other elements into a structure from the Materials Project or the Crystallography Open Database and relaxing it with the learned potential PET-OMat"}, "ground_state": {"method": "r²SCAN", "program": "our DFT code", "energy_above_hull_meV_per_atom": 3, "magnetic_order": "none"}, "notes_on_the_results": {"notes": ["Aligned by the mean electrostatic potential, HSE06's valence-band top lies 0.87 eV below r²SCAN's, and its conduction-band bottom 0.30 eV above r²SCAN's, whose gap is 3.46 eV with the supercell's settings. Unless it is said below, a deep level stays put while those edges move, so its depth changes by that edge's shift.", "The level (+1/−1) takes more than one electron at once (negative U), and there the charge 0 lies 0.44 eV higher by a hydrogen-like estimate.", "At a charge of +1, it has 1 O at 1.09 Å. At a charge of −1, it has 2 Ga at 1.65 Å.", "H₂ is taken as no richer than at 1000 K and 1 bar, and all else is at 0 K. Steam and hydrogen's other gaseous compounds are counted only as solids at 0 K, so in a crystal that hydrogen reduces easily the true formation energy is higher. With the Fermi level less than 1.83 eV above the valence-band top its energy is below zero, so it would form until it had pushed the Fermi level back."]}, "run_times": {"this_property": ["Our DFT code, r²SCAN single point (20 atoms, 48 k-points): 13 s on 4 vCPUs (AMD EPYC).", "Our DFT code, HSE06 single point with band energies (20 atoms, 3×3×3 k-mesh, bands at 2 k-points): 47 s on 16 vCPUs (AMD EPYC).", "Our DFT code, r²SCAN single point with band energies (20 atoms, 100 k-points, bands at 4 k-points): 10 s on 16 vCPUs (AMD EPYC).", "Our DFT code, r²SCAN DFPT Γ-point phonons, permittivity and Born charges with their ground state (20 atoms, 48 k-points, further k-points of its own for the field's response): 53 s on 16 vCPUs (AMD EPYC).", "pydefect, finite-size charge corrections, 11 runs: 2 to 3 s each on 4 vCPUs, summing to 25 s.", "Its runs, timed or not, include those on the perfect crystal, and any on an element, but not those behind its hull of competing phases."]}}